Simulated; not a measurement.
{"formula": "AgCu2PSe4", "space_group": "I-42m", "property": "second-order optical susceptibility", "method": {"name": "r²SCAN perturbation theory to third order, for the electrons at low frequency with the ions held", "program": "The DFT code, with our own scripts for the figures over directions", "known_error": "The error of these figures isn't known, since our tests against measurement counted no such run."}, "notes": ["The response has local fields but no excitons, and keeps r²SCAN's own gap, which is about 0.5 eV on its k-mesh, though a mesh can miss the band edges.", "Copper's filled 3d levels lie too high in r²SCAN, which often makes the gap far too narrow, so the electrons' response may be several times too large.", "The remaining notes are on the crystal's structure and ground state.", "r²SCAN puts Cu's and Ag's filled d levels too high, so such a compound's gap is typically 0.6 to 1.1 eV too narrow, and can close."], "caution": "Some of these results are doubtful; see the notes after them.", "structure": {"cell": {"a": 5.788, "c": 10.389}, "sites": [["Ag", "2a", 0, 0, 0], ["Cu", "4d", 0, 0.5, 0.25], ["P", "2b", 0, 0, 0.5], ["Se", "8i", 0.2214, 0.2214, 0.3693]], "relaxed_in": "r²SCAN", "starting_structure": "a calculated one from the Alexandria database"}, "values": {"powder_d_pm_per_V": null, "largest_d_with_pump_and_harmonic_polarised_alike_pm_per_V": null}, "ground_state": {"method": "r²SCAN", "program": "dft", "energy_above_hull_meV_per_atom": 0, "magnetic_order": "none"}, "notes_on_the_results": {"notes": ["This run failed a check, so its figures are only in these notes, as calculated, and aren't given as values. In r²SCAN the least direct gap is only 0.53 eV, which is too small for us to rely on a response of third order.", "d = χ⁽²⁾/2 in pm/V, with x, y and z along a, b and c: d₁₄ = −211, and symmetry gives the rest.", "Kurtz and Perry's root mean square over orientations, as for a powder, is 178 pm/V. With the pump and its harmonic polarised alike, d reaches 244 pm/V, at θ = 55° from z and φ = 45° from x.", "The electrons' refractive index at low frequency is 3.352 for light polarised across c and 3.472 along it. Miller's ratio, the powder's d over the cube of the mean susceptibility of 10.5, is 0.154 pm/V. The run bounds its own numerical error at 0.93 pm/V in an entry of d."]}, "run_times": {"this_property": ["r²SCAN DFPT Raman tensors and χ⁽²⁾ with their ground state (8 atoms, 4×4×4 k-mesh, 9×9×9 k-mesh for the density and further k-points of its own for the field's response): 14 min on 16 vCPUs (AMD EPYC)."]}}